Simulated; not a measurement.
{"formula": "Cu2GaAlO4", "space_group": "P-3m1", "property": "electric field gradients and quadrupole couplings", "method": {"name": "r²SCAN", "program": "dft", "known_error": "In our tests on 74 crystals, 83 quadrupole couplings of various elements lay typically 10% from the measured ones, and within 25% four times in five, though small ones can be far off."}, "notes": ["The gradients are for atoms at rest. Vzz is the tensor's principal value of largest size. A coupling is the size of eQVzz/h, for the isotope's tabulated quadrupole moment Q (Stone, IAEA, INDC(NDS)-0833, 2021). A site's number counts its element's sites in the structure's order.", "The remaining notes are on the crystal's structure and ground state.", "r²SCAN binds monovalent Cu in oxides too weakly against divalent Cu and the metal, by about 0.1 eV for each Cu atom in our test against measurement. So it makes Cu₂O unstable against CuO and Cu, though the real one is stable.", "r²SCAN puts Cu's and Ag's filled d levels too high, so such a compound's gap is typically 0.8 to 1.5 eV too narrow, and can close."], "values": {"sites": {"Cu": {"Vzz_1e21_V_per_m2": -7.69, "asymmetry": 0.0, "Vzz_axis": "along c (towards a neighbouring O)", "isotope": "63Cu", "quadrupole_coupling_size_MHz": 40.9, "highest_NQR_line_MHz": 20.5}, "Ga": {"Vzz_1e21_V_per_m2": 2.05, "asymmetry": 0.0, "isotope": "69Ga", "quadrupole_coupling_size_MHz": 8.49, "highest_NQR_line_MHz": 4.24}, "Al": {"Vzz_1e21_V_per_m2": 1.24, "asymmetry": 0.0, "isotope": "27Al", "quadrupole_coupling_size_MHz": 4.38, "highest_NQR_line_MHz": 1.31}, "O1": {"Vzz_1e21_V_per_m2": 2.82, "asymmetry": 0.0, "isotope": "17O", "quadrupole_coupling_size_MHz": 1.74, "highest_NQR_line_MHz": 0.523}, "O2": {"Vzz_1e21_V_per_m2": 2.79, "asymmetry": 0.0, "isotope": "17O", "quadrupole_coupling_size_MHz": 1.73, "highest_NQR_line_MHz": 0.518}}}, "structure": {"cell": {"a": 2.905, "c": 11.375}, "sites": [["Cu", "2d", "1/3", "2/3", 0.2534], ["Ga", "1a", 0, 0, 0], ["Al", "1b", 0, 0, 0.5], ["O", "2d", "1/3", "2/3", 0.0905], ["O", "2d", "1/3", "2/3", 0.4167]], "relaxed_in": "r²SCAN", "starting_structure": "a calculated one from the Open Quantum Materials Database"}, "ground_state": {"method": "r²SCAN", "program": "dft", "energy_above_hull_meV_per_atom": 9, "magnetic_order": "none"}, "notes_on_the_results": {"notes": ["By Löwdin's projections, Cu's d orbitals hold 9.67 electrons, and dxy + dx²−y² − (dxz + dyz)/2 − dz² is +0.28, with z along the axis of Vzz. These counts move charge from anions to cations, so they compare only between sites with like neighbours, and to about 0.03 electron. A positive imbalance makes Vzz more positive, but uneven p orbitals, which aren't counted, often outweigh it."]}, "run_times": {"this_property": ["r²SCAN single point with electric field gradients (8 atoms, 676 k-points): 4 s on 4 vCPUs (AMD EPYC).", "r²SCAN single point (8 atoms, 676 k-points): 4 s on 4 vCPUs (AMD EPYC).", "Together these used 32 vCPU-seconds."]}}